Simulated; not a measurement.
{"formula": "LaAg", "space_group": "Pm-3m", "property": "relaxed structure and ground state", "method": {"name": "PBEsol", "program": "dft", "in_general": "The crystal is relaxed with density functional theory in a plane-wave PAW code, using PBEsol, a GGA functional, with spin. DFT starts from a learned potential's guess (PET-MAD or PET-OMat) where that lies near the starting structure, and from the starting structure too where the guess goes far. A few collinear magnetic orders are tried wherever a moment survives, and the relaxation keeps the starting symmetry unless such an order lowers it. All this is at 0 K, for perfectly ordered crystals, without zero-point energy, spin–orbit coupling, a Hubbard U or long-range dispersion forces."}, "structure": {"cell": {"a": 3.752}, "sites": [["La", "1a", 0, 0, 0], ["Ag", "1b", 0.5, 0.5, 0.5]], "relaxed_in": "PBEsol", "starting_structure": "a calculated one from the Materials Project", "before_relaxation": {"space_group": "Pm-3m", "cell": {"a": 3.811}, "sites": [["La", "1a", 0, 0, 0], ["Ag", "1b", 0.5, 0.5, 0.5]]}}, "values": {"volume_Å3_per_atom": 26.42, "density_g_per_cm3": 7.76, "formation_energy_eV_per_atom": -0.225, "band_gap_eV": 0.0, "magnetic_order": "none"}, "notes_on_the_results": {"notes": ["Relaxed LaAg: space group Pm-3m, 2 atoms in the primitive cell, 26.42 Å³ per atom, 7.76 g/cm³", "Neighbours: La has 8 Ag at 3.25 Å and 6 La at 3.75 Å. Ag has 8 La at 3.25 Å and 6 Ag at 3.75 Å.", "Formation energy: −0.225 eV per atom, from double hcp La (space group P6_3/mmc) and fcc Ag (space group Fm-3m).", "Magnetism: no moments. No lower state came from starting with parallel or opposed spins.", "Band gap (PBEsol): none, so it is a metal. The density of states at the Fermi level, averaged over about 0.1 eV, is 1.03 per eV per atom."]}, "run_times": {"this_calculation": ["The learned potential PET-MAD, first guess at the structure, which DFT may not use (2 atoms): 10 s on 4 vCPUs (AMD EPYC).", "PBEsol single point, 9 runs: from 1 s (2 atoms, 256 k-points, spin-polarised) to 11 s (4 atoms, 512 k-points, spin-polarised, light settings) on 4 vCPUs, summing to 30 s.", "PBEsol relaxation, 2 runs (2 atoms): 3 s (4,000 k-points, 2 steps) and 6 s (13×13×13 k-mesh, 6 steps) on 4 vCPUs (AMD EPYC).", "PBEsol single point with band energies (2 atoms, 864 k-points, bands at 146 k-points): 2 s on 4 vCPUs (AMD EPYC).", "Together these used 3.4 vCPU-minutes."]}}